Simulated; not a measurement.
{"formula": "Tl3InBr4", "space_group": "I4/mmm", "property": "relaxed structure and formation energy", "method": {"name": "r²SCAN+rVV10", "program": "our DFT code"}, "notes": ["A learned potential took the relaxation's first steps, and DFT finished it. No distortion of lower symmetry was looked for, except any that an order of spins or orbitals brings, so the crystal may be unstable against one.", "The values with spin–orbit coupling rest on a further run, with no atom moved. All the others leave it out. In our tests on six compounds, our DFT code and VASP differed by 0.01 eV per atom on average in the coupling's effect on the formation energy.", "The hull is built from a list of measured and predicted phases of these elements, in the same method. Most of those were relaxed by a learned potential and then loosely by DFT, which in a few left the potential's cell as it was.", "Without spin–orbit coupling, which lowers free atoms of Tl, Pb, Bi and Po, the cohesive energy is too high.", "A label such as Tl1 counts that element's sites, in the structure's order.", "The formation energy is relative to hcp Tl, fcc In and solid Br₂.", "Our list of phases has no other structure of this formula, so none was compared.", "Without spin–orbit coupling, the gap in r²SCAN+rVV10 of a halide of Tl or Pb is typically about 10% too narrow.", "With spin–orbit coupling a gap in r²SCAN+rVV10 is usually too narrow, so it needn't be nearer the real one than the gap without."], "values": {"formation_energy_eV_per_atom": -0.857, "energy_above_hull_meV_per_atom": 44, "cohesive_energy_eV_per_atom": 2.81, "band_gap_eV": 1.55, "gap_is_direct": true, "least_direct_gap_eV": 1.55, "density_g_per_cm3": 6.08, "volume_Å3_per_atom": 35.77, "magnetic_order": "none", "formation_energy_with_spin_orbit_eV_per_atom": -0.792, "band_gap_with_spin_orbit_eV": 1.34, "least_direct_gap_with_spin_orbit_eV": 1.34, "dimensions_of_bonding": 3, "is_polar": false, "nearest_neighbours_Å": {"In–Br": 3.28, "Tl–Br": 3.29}, "neighbours": {"Tl1": "6 Br (4 at 3.29 and 2 at 3.31 Å) [TlBr₆ octahedron]", "Tl2": "6 Br at 3.29 Å [TlBr₆ octahedron]", "In": "6 Br (2 at 3.28 and 4 at 3.29 Å) [InBr₆ octahedron]", "Br1": "4 Tl at 3.29 Å and 2 In at 3.29 Å", "Br2": "1 In at 3.28 Å and 5 Tl (4 at 3.29 and 1 at 3.31 Å)"}, "lowest_mixture_of_other_formulas": [{"formula": "TlBr", "space_group": "Pm-3m", "share_of_atoms": 0.75, "formation_energy_eV_per_atom": -0.954, "structure_is_from": "the Materials Project"}, {"formula": "InBr", "space_group": "Cmcm", "share_of_atoms": 0.25, "formation_energy_eV_per_atom": -0.741, "structure_is_from": "the Materials Project"}], "energy_above_that_mixture_meV_per_atom": 44}, "structure": {"cell": {"a": 6.59, "c": 13.178}, "sites": [["Tl", "2a", 0, 0, 0], ["Tl", "4d", 0, 0.5, 0.25], ["In", "2b", 0, 0, 0.5], ["Br", "4c", 0, 0.5, 0], ["Br", "4e", 0, 0, 0.2512]], "relaxed_in": "r²SCAN+rVV10", "before_relaxation": {"source": "a calculated one from the Alexandria database", "space_group": "I4/mmm", "cell": {"a": 6.734, "c": 13.473}, "sites": [["Tl", "2a", 0, 0, 0], ["Tl", "4d", 0, 0.5, 0.25], ["In", "2b", 0, 0, 0.5], ["Br", "4c", 0, 0.5, 0], ["Br", "4e", 0, 0, 0.2519]]}}, "notes_on_the_results": {"notes": ["Through its 6 Br, Tl1 shares edges with 8 Tl and 4 In, and corners with 4 Tl (Tl–Br–Tl 180°) and 2 In. Through its 6 Br, Tl2 shares edges with 8 Tl and 4 In, and corners with 6 Tl (Tl–Br–Tl 179 to 180°). Through its 6 Br, In shares edges with 12 Tl, and corners with 2 Tl and 4 In (In–Br–In 180°).", "The relaxed crystal is itself among the listed phases, one from Alexandria.", "No moments survive from a start with parallel spins.", "The band gap is direct, at the zone-boundary point k = (0.5, 0.5, 0). Here k is in the reciprocal axes of the conventional cell."], "on_the_method": {"known_error": "On compounds with a large volume per atom in our tests, it missed measured formation enthalpies by 0.06 eV per atom and volumes by 1.7% on average. Its competing phases and elements may have used any of our builds. Put on one zero, their energies agreed within 0.13 meV per atom in nine of ten, but about one magnetic run in fifty ended in another state."}}, "run_times": {"relaxation_and_ground_state": ["The learned potential PET-MAD, first guess at the structure, which DFT may not use (8 atoms): 17 s on 4 vCPUs (AMD EPYC).", "Our DFT code, r²SCAN+rVV10 single point, 2 runs (8 atoms): 7 s (3×3×3 k-mesh) and 12 s (32 k-points, spin-polarised) on 4 vCPUs (Intel Xeon).", "Our DFT code, r²SCAN+rVV10 relaxation (8 atoms, 32 k-points, 5 steps): 10 s on 4 vCPUs (AMD EPYC).", "Our DFT code, r²SCAN+rVV10 relaxation (8 atoms, 147 k-points, 4 steps): 6 s on 16 vCPUs (AMD EPYC).", "Our DFT code, r²SCAN+rVV10 single point with band energies, 2 runs (8 atoms, 32 k-points): 4 s (bands at 11 k-points) and 14 s (bands at 40 k-points) on 4 vCPUs.", "Our DFT code, r²SCAN+rVV10+SOC single point with band energies, 2 runs (8 atoms, 3×3×3 k-mesh): 4 s (bands at 7 k-points) and 5 s (with a search for the band edges over many further k-points) on 16 vCPUs (AMD EPYC).", "Together these used 8.3 vCPU-minutes."]}}